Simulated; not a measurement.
{"material": "Cu₁₀Sn₃ with Au on 8 of 20 Cu sites and Pb on 2 of 6 Sn sites", "family": "alloyed compounds of solder joints and wire bonds", "design": {"compound": "Cu10Sn3", "pad_additive": "Au", "pad_percent": 40, "solder_additive": "Pb", "solder_percent": 30}, "formula": "Cu6Au4Sn2Pb", "started_from": "a measured structure of the plain compound (Brandon et al., Acta Crystallographica B 31, 774, 1975; Crystallography Open Database 2106488)", "space_group_of_that_start": "P6_3", "method": "r²SCAN, at 0 K, with the cell and atoms relaxed and without spin–orbit coupling", "check_against_measurements": {"summary": "For plain compounds the change of volume passed its check against diffraction, where differences between two missed by 1.6 percentage points (root mean square, 106 crystals), or 2.1 for those of Fe and Co (19). So did an additive's effect on it in alloys without Fe or Co, missing by 0.8 in 10 series. The heat was compared with calorimetry on 52 crystals, and on 11 additions, whose effects it missed by 3.7 kJ for each mole of atoms, against a bar of 2.5, and the energy above rivals is unchecked.", "properties": {"change of volume": {"bar": "missed, with an error in an additive's effect of 1.01 percentage points in alloys with Fe or Co, the only ones that missed, against a bar of 1 and 1.7 for predicting no change", "least_change_taken_as_resolved": "2.2 percentage points"}, "heat of reaction": {"bar": "missed, with an error in a change of 11 kJ for each mole of atoms, against a bar of 8 and 27 for predicting no change", "least_change_taken_as_resolved": "11.1 kJ/mol of atoms"}}}, "warnings": "The compound is in the lowest of the ordered structures that were tried, which isn't always the one that is known, and it may form only when hot or under pressure. Most measured compounds of Cu, Ni, Fe and Co give out more heat than is calculated, so a positive heat needn't mean that one doesn't form. The rivals are the elements and a list of binary compounds, calculated in the same way, with no solid solutions or ternary compounds. Phonons aren't tested.", "volume_change_on_forming_from_the_solid_elements_percent": -4.66, "heat_of_formation_kJ_per_mole_of_atoms": 1.77, "energy_above_its_rivals_kJ_per_mole_of_atoms": 10.26, "rivals_lowest_mixture_by_shares_of_the_atoms": {"Cu": 0.115, "AuPb2": 0.115, "AuSn": 0.308, "Cu3Au": 0.462}, "largest_move_of_an_atom_on_relaxing_angstrom": 0.36, "largest_strain_of_the_cells_shape_percent": 3.4, "passes_the_test_of_stability": false, "test_of_stability": "On relaxing, no atom moves by over 0.6 Å and the cell's shape strains by at most 12%. The crystal also lies at most 5 kJ for each mole of atoms above its rivals, or, if the compound without additives already lies above its own rivals, at most 5 kJ more than that.", "volume_cubic_angstrom_per_atom": 16.506, "density_g_per_cm3": 12.488, "structure_before_relaxing": {"cell_angstrom": [[7.7485, 0.0, 0.0], [-3.8742, 6.7104, 0.0], [0.0, 0.0, 8.313]], "symbols": ["Au", "Au", "Au", "Au", "Au", "Cu", "Cu", "Au", "Cu", "Cu", "Cu", "Cu", "Cu", "Cu", "Au", "Cu", "Au", "Cu", "Cu", "Cu", "Sn", "Sn", "Pb", "Sn", "Sn", "Pb"], "fractional_positions": [[0.0, 0.0, 0.0], [0.0, 0.0, 0.5], [0.33333, 0.66667, 0.0677], [0.66667, 0.33333, 0.5677], [0.33333, 0.66667, 0.404], [0.66667, 0.33333, 0.904], [0.33333, 0.66667, 0.7327], [0.66667, 0.33333, 0.2327], [0.0179, 0.3528, 0.5622], [0.6651, 0.0179, 0.0622], [0.6472, 0.6651, 0.5622], [0.9821, 0.6472, 0.0622], [0.3349, 0.9821, 0.5622], [0.3528, 0.3349, 0.0622], [0.035, 0.3574, 0.8946], [0.6776, 0.035, 0.3946], [0.6426, 0.6776, 0.8946], [0.965, 0.6426, 0.3946], [0.3224, 0.965, 0.8946], [0.3574, 0.3224, 0.3946], [0.02, 0.32, 0.2277], [0.7, 0.02, 0.7277], [0.68, 0.7, 0.2277], [0.98, 0.68, 0.7277], [0.3, 0.98, 0.2277], [0.32, 0.3, 0.7277]]}, "structure_after_relaxing": {"cell_angstrom": [[7.7367, -0.0408, 0.0113], [-3.9033, 6.5024, 0.0608], [0.0111, 0.0803, 8.5589]], "symbols": ["Au", "Au", "Au", "Au", "Au", "Cu", "Cu", "Au", "Cu", "Cu", "Cu", "Cu", "Cu", "Cu", "Au", "Cu", "Au", "Cu", "Cu", "Cu", "Sn", "Sn", "Pb", "Sn", "Sn", "Pb"], "fractional_positions": [[0.02854, 0.02035, 0.01192], [0.00972, 0.00125, 0.48658], [0.31951, 0.65608, 0.05327], [0.67277, 0.35969, 0.55595], [0.333, 0.64985, 0.41625], [0.63686, 0.322, 0.91346], [0.31218, 0.66512, 0.7275], [0.6936, 0.32197, 0.22132], [0.01034, 0.34763, 0.56314], [0.66774, 0.02721, 0.04349], [0.63774, 0.69341, 0.57968], [0.96679, 0.64448, 0.04526], [0.33271, 0.96595, 0.55304], [0.38473, 0.34019, 0.08636], [-0.01054, 0.35413, 0.87948], [0.68271, 0.03572, 0.42223], [0.65347, 0.6799, 0.89109], [0.99152, 0.64596, 0.3915], [0.31935, 0.95827, 0.89097], [0.36967, 0.31536, 0.38896], [0.03789, 0.29645, 0.24051], [0.66326, 0.02435, 0.73088], [0.70017, 0.71928, 0.24304], [0.9795, 0.70135, 0.72078], [0.299, 0.96619, 0.22508], [0.30773, 0.28784, 0.73408]]}, "additives_sites": "One ordered arrangement, the lowest that the learned potential PET-MAD found on relaxing candidates. It also gave the starting volume.", "run_times": ["search of arrangements with the learned potential PET-MAD (26 atoms): 169 s on 16 vCPUs (AMD EPYC).", "r²SCAN relaxation of the cell (26 atoms): 1,158 s on 16 vCPUs (AMD EPYC).", "r²SCAN relaxation of the cell (26 atoms): 879 s on 60 vCPUs (AMD EPYC).", "r²SCAN bands in the DFT code (26 atoms): 149 s on 60 vCPUs (AMD EPYC)."]}